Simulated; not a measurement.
{"formula": "NaBePO4", "space_group": "P2_1/c", "property": "the electronic and static permittivities, Born charges and optical vibrations at Γ", "method": {"name": "the dielectric response, starting from the crystal as relaxed in PBE0", "program": "our DFT code", "run_in": "PBE0", "as_run": ["Our DFT code calculated the response to a field and the vibrations at Γ by perturbation theory in PBE0, for the relaxed crystal. The force constants come from a coarser k-mesh than usual, and are corrected by the change that r²SCAN shows between the two."], "by_quantity": ["birefringence: PBE0, of the electrons alone, at long wavelengths; in size", "refractive index: PBE0, of the electrons alone, at long wavelengths"], "in_general": "Perturbation theory gives the electronic permittivity and, except in most magnets, the Born charges. Where it can't take the ground state's functional, another stands in. Harmonic vibrations give the ions' part. Against measurements, r²SCAN's electronic permittivity was typically 5% off (HSE06's 2%), at worst 31% high or 66% low, and the top frequency 3%. Across 120 crystals, r²SCAN's static permittivity was typically 4% off below 20, and 21% above. Our DFT code gives the electrons' response and force constants. A repeat uses VASP. Our own scripts take slopes where runs give only forces or Berry phases, impose symmetry and sum rules, find the modes, and apply Gonze and Lee's formulas."}, "notes": ["Our DFT code calculated the response to a field and the vibrations at Γ by perturbation theory in PBE0, for the relaxed crystal. The force constants come from a coarser k-mesh than usual, and are corrected by the change that r²SCAN shows between the two."], "values": {"electronic_permittivity": 2.38, "static_permittivity": 6.7, "refractive_index": 1.542, "birefringence": 0.009, "lowest_optical_vibration_at_Γ_in_cm⁻¹": 69, "highest_vibration_at_Γ_without_the_longitudinal_shift_in_cm⁻¹": 1190, "highest_vibration_at_Γ_with_the_longitudinal_shift_in_cm⁻¹": 1203}, "structure": {"cell": {"a": 8.146, "b": 7.825, "c": 16.37, "beta": 119.77}, "sites": [["Na", "4e", 0.003, 0, 0.2495], ["Na", "4e", 0.2976, 0.0333, 0.0689], ["Na", "4e", 0.3571, 0.0293, 0.5877], ["Be", "4e", 0.0173, 0.168, 0.4192], ["Be", "4e", 0.3201, 0.1676, 0.2408], ["Be", "4e", 0.3415, 0.6677, 0.4094], ["P", "4e", 0.025, 0.7098, 0.9189], ["P", "4e", 0.318, 0.7144, 0.7377], ["P", "4e", 0.3401, 0.211, 0.9087], ["O", "4e", 0.0697, 0.2473, 0.5218], ["O", "4e", 0.0998, 0.5262, 0.9354], ["O", "4e", 0.1194, 0.2331, 0.6857], ["O", "4e", 0.1285, 0.2253, 0.8766], ["O", "4e", 0.1923, 0.6681, 0.448], ["O", "4e", 0.2087, 0.6658, 0.1534], ["O", "4e", 0.2504, 0.7345, 0.8096], ["O", "4e", 0.2783, 0.5295, 0.7018], ["O", "4e", 0.3822, 0.0285, 0.8908], ["O", "4e", 0.3928, 0.1656, 0.3526], ["O", "4e", 0.4556, 0.2472, 0.5144], ["O", "4e", 0.4694, 0.2483, 0.2133]], "relaxed_in": "PBE0", "starting_structure": "a measured one from the Crystallography Open Database"}, "notes_on_the_results": {"notes": ["Electronic permittivity ε∞, with the ions held: 2.36 along b, and from 2.38 to 2.39 in the plane of a and c, with a mean of 2.38. Well below the gap and above the vibrations, the mean gives a refractive index of 1.542, and the birefringence is 0.009.", "Born charges in e, as means over directions, with their range over an element's sites: Na +1.12 to +1.15, Be +1.97 to +2.02, P +3.43 to +3.46, O −1.67 to −1.62.", "Static permittivity, with the ions free and the cell held: 6.78 along b, and from 6.57 to 6.79 in the plane of a and c, with a mean of 6.71. Of the 4.34 that the ions add to the mean, 0.36 comes from the vibration at 125 cm⁻¹ (kinetic energy 80% Na and 15% O). The lowest vibration that adds 0.1 or more is at 75 cm⁻¹ (74% O, 12% P and 11% Na), and adds 0.12. The polar vibrations' mean frequency, weighted by what each adds and taken over inverse squares, is 164 cm⁻¹.", "Optical vibrations at Γ, without the longitudinal shift, run from 69 to 1190 cm⁻¹, and number 249. The lowest one's kinetic energy is 67% O, 18% P and 11% Na, and the highest one's 60% O and 38% P. With the field that a long polar wave brings, the highest frequency in any direction is 1203 cm⁻¹."]}, "run_times": {"this_calculation": ["Our DFT code, PBE0 DFPT Γ-point phonons with their ground state (84 atoms, 4 k-points): 3.2 h on 32 vCPUs (AMD EPYC).", "Our DFT code, r²SCAN DFPT Γ-point phonons with their ground state, 2 runs (84 atoms): 25 min (4 k-points) and 80 min (12 k-points) on 16 vCPUs (AMD EPYC).", "Our DFT code, PBE0 single point (84 atoms, 4 k-points): 44 s on 16 vCPUs (AMD EPYC).", "Our DFT code, PBE0 DFPT permittivity and Born charges with their ground state (84 atoms, 4 k-points): 17 min on 32 vCPUs (Intel Xeon).", "Together these used 140 vCPU-hours."]}}